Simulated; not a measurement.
{"formula": "Sm2Si2O7", "space_group": "P-1", "property": "band gap", "method": {"name": "HSE06, without phonons or spin–orbit coupling", "program": "our DFT code"}, "notes": ["HSE06's band edges were sought on its k-mesh, at points where the ground state's bands lie at or near their edges, and where its own levels pointed to a narrower gap. So a place that symmetry doesn't fix is usually taken from those bands, and is only rough.", "Real 4f levels can lie within the gap, and absorb light below it.", "Coordinates of k are in the reciprocal axes of the conventional cell.", "The remaining notes are on the crystal's structure and ground state.", "Sm is calculated as trivalent, with its 4f electrons held in the core, so their moment and levels are left out. Its PAW file is pslibrary's, regenerated with an added f projector that was set by agreement with VASP.", "Sm's empty 4f level may really lie below the conduction band, and narrow the gap."], "structure": {"cell": {"a": 5.401, "b": 8.553, "c": 12.894, "alpha": 90.55, "beta": 91.38, "gamma": 92.45}, "sites": [["Sm", "2i", 0.2292, 0.3234, 0.268], ["Sm", "2i", 0.2366, 0.7963, 0.2362], ["Sm", "2i", 0.246, 0.9026, 0.9076], ["Sm", "2i", 0.2594, 0.3958, 0.5865], ["Si", "2i", 0.2098, 0.2554, 0.9808], ["Si", "2i", 0.2167, 0.0052, 0.6787], ["Si", "2i", 0.2895, 0.5027, 0.8201], ["Si", "2i", 0.2923, 0.7464, 0.5268], ["O", "2i", 0.0066, 0.088, 0.263], ["O", "2i", 0.0079, 0.8546, 0.0811], ["O", "2i", 0.0354, 0.6489, 0.5525], ["O", "2i", 0.0384, 0.4705, 0.7469], ["O", "2i", 0.1122, 0.2672, 0.0974], ["O", "2i", 0.1114, 0.1761, 0.6593], ["O", "2i", 0.2422, 0.4305, 0.9338], ["O", "2i", 0.2918, 0.9238, 0.5704], ["O", "2i", 0.365, 0.7407, 0.4066], ["O", "2i", 0.3814, 0.6848, 0.8206], ["O", "2i", 0.4536, 0.0121, 0.7595], ["O", "2i", 0.4565, 0.1562, 0.9687], ["O", "2i", 0.4881, 0.3577, 0.4192], ["O", "2i", 0.4893, 0.5826, 0.2392]], "relaxed_in": "r²SCAN", "starting_structure": "a calculated one from the Materials Project"}, "values": {"band_gap_eV": 6.89, "gap_type": "indirect", "valence_top_at": "near k = (−0.37, 0.5, 0.33)", "conduction_bottom_at": "Γ", "least_direct_gap_eV": 6.97, "least_direct_gap_at": "Γ"}, "ground_state": {"method": "r²SCAN", "program": "our DFT code", "energy_above_hull_meV_per_atom": 0, "band_gap_eV": 5.81, "magnetic_order_without_4f_moments": "none"}, "notes_on_the_results": {"on_the_method": {"known_error": "In our tests on 19 crystals other than halides to which it gave over 6 eV, HSE06 missed the measured gap, mostly an edge of absorption, by 0.65 eV on average, and was usually too narrow."}}, "run_times": {"this_property": ["Our DFT code, HSE06 single point with band energies (44 atoms, 12 k-points, bands at 8 k-points): 14 min on 16 vCPUs (AMD EPYC)."]}}